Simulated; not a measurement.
{"formula": "Ta2RhPd6", "space_group": "C2/m", "property": "plasma frequency and Fermi velocity", "method": {"name": "r²SCAN", "program": "The DFT code and BoltzTraP2 26.3.1", "known_error": "In our tests on 28 metals, its plasma frequencies missed the measured ones by 13% in the median and were mostly too high, most of all in the magnets Fe and FeSn, at 1.7 and 2.6 times the measured."}, "notes": ["BoltzTraP2 interpolated the bands from 1171 irreducible k-points. The sums over the Fermi surface are at 300 K, without spin–orbit coupling. The plasma frequency is Drude's, unscreened. All electrons are taken to have one mean free path λ, which isn't calculated. Correlations that make electrons heavier are left out."], "values": {"plasma_frequency_eV": 3.39, "rms_fermi_velocity_1e5_m_per_s": 3.69, "resistivity_times_mean_free_path_1e-16_ohm_m2": 17.2, "lowest_plasma_frequency_eV": 2.85, "highest_plasma_frequency_eV": 3.66, "resistivity_times_mean_free_path_along_best_axis_1e-16_ohm_m2": 14.9, "resistivity_times_mean_free_path_along_worst_axis_1e-16_ohm_m2": 23.7}, "structure": {"cell": {"a": 11.977, "b": 3.841, "c": 6.265, "beta": 108.54}, "sites": [["Ta", "4i", 0.442, 0, 0.6871], ["Rh", "2a", 0, 0, 0], ["Pd", "4i", 0.1044, 0, 0.6624], ["Pd", "4i", 0.2193, 0, 0.3364], ["Pd", "4i", 0.3348, 0, 0.0001]], "relaxed_in": "r²SCAN", "starting_structure": "a calculated one from the Alexandria database"}, "ground_state": {"method": "r²SCAN", "program": "dft", "energy_above_hull_meV_per_atom": 56, "magnetic_order": "none"}, "notes_on_the_results": {"notes": ["The plasma frequency is 3.66 eV along b, 3.61 at 10° from a and 2.85 at 10° from the normal to the ab plane, with a root mean square of 3.39. On their own k-mesh, these sums have 0.49 states per eV and atom at the Fermi level.", "The resistivity times λ is 14.9 × 10⁻¹⁶ Ω m² along b, 15.5 at 11° from a and 23.7 at 11° from the normal to the ab plane, with a harmonic mean of 17.2."]}, "run_times": {"this_property": ["r²SCAN single point with band energies, 6 runs (9 atoms, 360 k-points): from 7 s (bands at 164 k-points) to 32 s (bands at 585 k-points) on 16 vCPUs, summing to 94 s.", "BoltzTraP2, band interpolation and Boltzmann transport, 3 runs (9 atoms, 5 bands): from 4 s (164 irreducible k-points) to 11 s (1,171 irreducible k-points) on 4 vCPUs (AMD EPYC), summing to 19 s.", "Together these used 26 vCPU-minutes."]}}